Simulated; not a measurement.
{"property": "capture of carriers at a defect's level", "host": "monoclinic ZrO₂", "formula": "ZrO2", "space_group": "P2_1/c", "defect": "Ni on a site of Zr", "symbol": "Ni_Zr", "level": "(-2/-3)", "series": ["Capture at the levels of Ni_Zr in monoclinic ZrO₂", "Capture at the (-2/-3) level of Ni_Zr in monoclinic ZrO₂, alone and with a neighbouring defect", "Capture at the (-2/-3) level of defects on a site of Zr in monoclinic ZrO₂", "Capture at the (-2/-3) level of Ni on a cation's site, in several hosts"], "method": "Every value is calculated by DFT, and not measured, in our plane-wave PAW DFT code. Each is under its method's name: the screened hybrid HSE06; DD-r²SCAN, which is r²SCAN with a share of 1/ε∞ = 0.206 of unscreened exact exchange; the middle-range hybrid HISS; or plain r²SCAN, whose gap is too narrow. The cell has 144 sites, on r²SCAN's lattice, with one mean-value k-point and smooth cutoffs centred on 510 eV (HSE06 and HISS) and 540 eV (DD-r²SCAN and r²SCAN). Each charge's start came from a search of many sites, shapes and spins in r²SCAN and HSE06. HSE06 relaxed those starts. To find two states that a downhill path joins, one charge's structure is then given the other charge and relaxed. Each method relaxed both states at those spins, and followed each along the line through the minima, with closed shells kept unpolarised. Lower electronic states were searched for at both minima's structures, and not at the other points. The points take a looser SCF tolerance than the default, which moved a test's energy by under 0.2 meV. Where the carrier leaves its orbital on the defect, the difference of the two curves is extended as a straight line. Levels have Kumagai and Oba's correction (Phys. Rev. B 89, 195205), and count from that method's own band edges. The ions beyond the cell are added, as a second vibration that a point charge displaces, to the relaxation energies, Huang–Rhys factors, light, barriers and cross-sections. Cross-sections follow Alkauskas, Yan and Van de Walle (Phys. Rev. B 90, 075202), on each method's anharmonic curves. All take HSE06's electron–phonon coupling with the bands within 26 meV of the edge, uncorrected for the cell's charge, and a point charge's Sommerfeld factor at HSE06's harmonic mean mass. That analysis is by our own code. There is no spin–orbit coupling, dispersion term, vibrational entropy or narrowing of the gap by vibrations.", "lab_check": {"result": "This kind missed most of the marks that were set before it was compared with measurements. Only its levels passed. The figures are HSE06's, mostly for Si, Ge and GaN, and no gate oxide or silicon nitride was checked.", "levels": "Passed in HSE06 and DD-r²SCAN, and missed in the other two. 55 of 57 were found, and missed by 0.13 eV on average (10% of the gap), and by up to 0.67. DD-r²SCAN's missed by 0.13, HISS's by 0.18 and r²SCAN's by 0.28. Differences within a host missed by 0.14 eV, which is 90% of their mean size, though those over 0.2 eV had the right sign in 93% of pairs. The only three in oxides (Ga₂O₃ and ZnO) were all about 0.4 eV too shallow (34 to 71% of their depth). HSE06's gaps of GaN and AlN are 8% too narrow, and the other hybrids' 5 to 16% too wide. Oxides' gaps may be further off.", "relaxation_energies": "Missed. 20 were too large by 0.17 eV on average (53% of the measured mean), as an offset and not a factor, and the other hybrids' were larger still. In GaN about 0.07 eV of that comes from how the measured ones are defined. Changes within a host were good to 28%, and those over 0.1 eV had the right sign in 96% of pairs. Ten phonon energies were 37% too low, largely as they leave out the ions beyond the cell.", "light": "Missed. All 16 energies were too low, by 0.45 eV on average (17%; DD-r²SCAN's missed by 12% and HISS's by 11%) and by up to 1.3 in ZnO, though changes over 0.2 eV within a host all had the right sign. Ten widths in GaN were within 11% on average, but their order was unreliable.", "cross_sections": "Missed badly. 30 of 44 got a value. The 16 that release under three times their relaxation energy were off by a median factor of 10, and by up to 10⁵. The other 14 were off by a median factor of about 6,000, and by up to 10¹⁰ or more, nearly all too low, as were all 7 at attractive centres.", "barriers": "Missed. The cross-sections' own had a value for only 11, which missed by 0.02 eV on average, or as much as their size. Of the 16 classical barriers on the curves, 8 were under 0.1 eV, and the rest were 0.12 to 2.3 eV. So a high barrier or a small cross-section here doesn't show that the real capture is slow."}, "known_error": "A random sample, of 69 levels of 25 defects, was repeated in HSE06 in a cell about twice as large, at one k-point. In gaps over 2 eV the levels moved by 0.3% of the gap on average, the relaxation energies by 1.5% of their mean and the barriers by 5% of theirs. In narrower gaps those were 1.3%, 7% and 27%, the last mostly in a few cases. Cross-sections typically moved under twofold, but at worst by over 10⁵ (in Ge). By the later, fuller set of those repeats, about one in nine distances between the minima, and one in seven Huang–Rhys factors, moved by 10% or more. Searching 26 crossings in all coordinates changed their barriers by about 20% of their mean, and lowered 5 by over 0.1 eV. In a small cell, VASP's HSE06 repeated 172 sums of the two relaxation energies to 0.3% of their mean in the wider gaps, and to 0.5% in the narrower. In one more it ended in another electronic state, and was 55% higher. A barrier that rests on an extended curve is rough. Searching 47 defects again, with three times the random moves, found a state that was over 0.1 eV lower at 5 of their 154 stable charges (3%), all in oxides.", "definitions": "Q is the mass-weighted distance along the straight line from the higher charge's minimum (x = 0) to the lower's (x = 1). A charge's relaxation energy is its energy at the other's structure above its own minimum. Its phonon energy is from the cell's curvature along Q about that minimum, and its Huang–Rhys factor counts the phonons in its relaxation. A barrier on the curves is the least classical energy at which the two states meet, with the carrier at its band's edge. Tunnelling or a crossing off the line can make a real activation energy far lower, and a repulsive centre's field adds to it. Marcus's is (released − λ)²/4λ, for the mean relaxation energy λ, where the two are within twofold. A capture is inverted if it releases more than the final charge's relaxation energy. Light's energies are vertical ones, between the level and that band's edge. They're given where they lie in the gap and both charges keep the carrier on the defect, and don't show that it glows. A width is at half height, for a Gaussian. It takes one vibration along the line for all those in the cell, and so is narrower than they would give wherever soft and stiff ones both take part. A cross-section is for direct capture by many phonons alone, into one final structure, and is the coefficient over √(3kT/m), with the density-of-states mass. It leaves out capture through excited or hydrogen-like states, other vibrations, Auger capture and light, so a real one can be far larger. The carrier is taken to be in its band, though many oxides trap holes by themselves. A host's atom between the sites, with an empty site beside it, has sometimes just swung aside by about 1 Å, with its bonds whole. A small v is a vacancy.", "notes_with_values_in_HSE06_unless_they_name_another_method": ["In this host HSE06 traps a hole with no defect, about 0.18 eV from its band's edge. So a defect binds one only by as much as its level is deeper than that.", "Some of these results are doubtful; see the notes after them."], "band_gap_eV": {"HSE06": 5.29, "DD-r²SCAN": 6.01, "HISS": 6.14, "r²SCAN": 4.15}, "level_above_valence_band_eV": {"HSE06": 5.13, "DD-r²SCAN": 5.9, "HISS": 5.82, "r²SCAN": 4.25}, "distance_between_the_minima_u½Å": {"HSE06": 7.79, "DD-r²SCAN": 7.64, "HISS": 7.45, "r²SCAN": 7.97}, "longest_move_of_an_atom_Å": {"HSE06": 0.94, "DD-r²SCAN": 0.92, "HISS": 0.9, "r²SCAN": 0.96}, "part_of_each_relaxation_energy_from_ions_beyond_the_cell_eV": 0.27, "states": [{"charge": -2, "net_spin_μB": 2, "structure_in_HSE06": "One Ni lies on a 7-fold site of Zr, with 6 O at 1.98 to 2.31 Å.", "relaxation_energy_eV": {"HSE06": 1.51, "DD-r²SCAN": 1.57, "HISS": 1.53, "r²SCAN": 1.51}, "phonon_energy_meV": {"HSE06": 24, "DD-r²SCAN": 25, "HISS": 25, "r²SCAN": 25}, "Huang_Rhys_factor": {"HSE06": 54.0, "DD-r²SCAN": 55.0, "HISS": 54.0, "r²SCAN": 54.0}}, {"charge": -3, "net_spin_μB": 1, "structure_in_HSE06": "One Ni lies 0.80 Å from a 7-fold site of Zr, with 4 O at 1.95 to 2.19 Å.", "relaxation_is_a_rough_one_from_an_extended_curve_in": "HSE06, DD-r²SCAN, HISS and r²SCAN", "relaxation_energy_eV": {"HSE06": 1.5, "DD-r²SCAN": 1.53, "HISS": 1.45, "r²SCAN": 1.31}, "phonon_energy_meV": {"HSE06": 18, "DD-r²SCAN": 18, "HISS": 18, "r²SCAN": 18}, "Huang_Rhys_factor": {"HSE06": 72.0, "DD-r²SCAN": 73.0, "HISS": 68.0, "r²SCAN": 62.0}}], "electron_capture": {"reaction": "Ni_Zr(-2) + e⁻ → Ni_Zr(-3)", "centre": "repulsive", "energy_released_eV": {"HSE06": 0.16, "DD-r²SCAN": 0.11, "HISS": 0.32, "r²SCAN": -0.1}, "barrier_rests_on_an_extended_curve_in": "r²SCAN", "Marcus's_barrier_eV": {"HSE06": 0.3, "DD-r²SCAN": 0.34, "HISS": 0.23, "r²SCAN": 0.4}, "absorbed_light_that_frees_the_carrier_eV": {"HSE06": 1.67, "DD-r²SCAN": 1.68, "HISS": 1.85, "r²SCAN": 1.41}, "no_cross_section": "No usable electron–phonon coupling was obtained."}, "hole_capture": {"reaction": "Ni_Zr(-3) + h⁺ → Ni_Zr(-2)", "centre": "attractive", "energy_released_eV": {"HSE06": 5.13, "DD-r²SCAN": 5.9, "HISS": 5.82, "r²SCAN": 4.25}, "barrier_rests_on_an_extended_curve_in": "HSE06, DD-r²SCAN and HISS", "barrier_on_the_curves_eV": {"HSE06": "over 2.5", "DD-r²SCAN": "over 2.5", "HISS": "over 2.5", "r²SCAN": "not found, as too few points count"}, "Marcus's_barrier_eV": {"HSE06": 2.19, "DD-r²SCAN": "over 2.5", "HISS": "over 2.5", "r²SCAN": 1.43}, "emitted_light_eV": {"HSE06": 3.62, "DD-r²SCAN": 4.33, "HISS": 4.29, "r²SCAN": 2.74}, "no_cross_section": "No usable electron–phonon coupling was obtained."}, "agreement_between_methods": {"the_level_lies": {"in the gap's upper half": "HSE06, DD-r²SCAN and HISS", "outside the gap": "r²SCAN"}, "the_lower_barrier_on_the_curves_is": {"the electron's": "HSE06, DD-r²SCAN and HISS"}, "the_electron's_capture_is": {"not inverted": "HSE06, DD-r²SCAN, HISS and r²SCAN"}, "the_hole's_capture_is": {"inverted": "HSE06, DD-r²SCAN, HISS and r²SCAN"}, "range_of_λ_among_the_hybrids_as_percent_of_its_mean": 4}, "atoms_in_HSE06": {"orbital_that_takes_the_carrier": "By Löwdin's projections at x = 0.5 and one k-point, which can make like atoms differ, it has 88% on Ni1 (mostly d), and 0% on the half of the atoms that is furthest from the defect.", "bonds_and_near_distances_that_change_most_Å_from_-2_to_-3": ["O2–Ni1 2.041 → 2.991", "O5–Ni1 2.267 → 3.106", "O4–Ni1 2.214 → 3.032", "O7–Ni1 2.757 → 2.193", "O6–Ni1 2.313 → 1.992", "O3–Ni1 2.112 → 1.955"], "columns": "atom | place at x = 0, in Å from the defect's middle | move to x = 1, in Å | moments at x = 0 and 1, in μB | Bader charges likewise", "nearest_atoms": ["Ni1 | 0.00 0.00 0.00 | -0.18 0.00 0.93 | 1.74 0.96 | 1.38 0.79", "O1 | -1.67 1.06 -0.13 | -0.02 -0.06 0.08 | 0.04 0.02 | -1.30 -1.30", "O2 | -0.68 -0.77 -1.76 | 0.03 -0.02 -0.16 | 0.05 0.00 | -1.30 -1.27", "O3 | -1.03 -1.58 0.94 | -0.05 -0.15 -0.03 | 0.03 0.01 | -1.30 -1.29", "O4 | 1.24 1.51 -1.04 | 0.14 0.11 -0.07 | 0.03 0.00 | -1.36 -1.33", "O5 | 1.73 -1.22 -0.81 | 0.17 -0.11 -0.15 | 0.03 0.00 | -1.38 -1.35", "O6 | 0.82 1.39 1.66 | 0.04 0.13 0.04 | 0.02 0.01 | -1.36 -1.36", "O7 | 1.40 -1.27 2.00 | -0.04 0.06 -0.10 | 0.00 0.03 | -1.35 -1.37"]}, "curves_in_HSE06": {"columns": "x | Q in u½Å | the cell's energy in eV above its own minimum, of Ni_Zr(-2) | of Ni_Zr(-3). Brackets mark a point that the curve leaves out, as one charge's electrons are changing their state there or before it, and a dash one that wasn't obtained.", "points": ["-0.57 | -4.47 | 2.622 | (3.146)", "-0.45 | -3.49 | 1.433 | (1.966)", "-0.32 | -2.49 | 0.635 | (1.176)", "-0.21 | -1.65 | 0.245 | (0.792)", "0.00 | 0.00 | 0.000 | (0.557)", "0.12 | 0.97 | 0.054 | (0.612)", "0.25 | 1.95 | 0.179 | (0.706)", "0.38 | 2.92 | 0.331 | 0.598", "0.50 | 3.90 | 0.488 | 0.429", "0.62 | 4.87 | 0.646 | 0.266", "0.75 | 5.84 | 0.818 | 0.129", "0.88 | 6.82 | 1.017 | 0.034", "1.00 | 7.79 | (1.242) | 0.000", "1.26 | 9.78 | (1.828) | 0.165", "1.48 | 11.55 | (2.613) | 0.605", "1.73 | 13.49 | (3.739) | 1.378", "2.02 | 15.73 | – | 2.546"]}, "host_crystal": {"primitive_cell_Å": ["5.1534 0.0000 -0.0098", "0.0000 5.2249 0.0000", "-0.8617 0.0000 5.2606"], "supercell_matrix": [[-1, -2, -1], [1, -2, 1], [-2, 1, 1]], "nearest_image_Å": 12.5, "means_over_directions_in_r²SCAN": {"optical_permittivity": 4.86, "static_permittivity": 20.1, "mean_longitudinal_optical_phonon_meV": 87}, "masses_of_one_band_and_valley_in_HSE06": {"electron": {"density_of_states": 3.1, "harmonic_mean": 1.4}, "hole": {"density_of_states": 3.3, "harmonic_mean": 2.6}}}, "notes_on_the_results": {"notes_with_values_in_HSE06_unless_they_name_another_method": ["In HSE06, DD-r²SCAN, HISS and r²SCAN the carrier changes its orbital on the defect between the minima. The curves keep to one orbital, so barriers beyond that change are less sure.", "In HSE06, DD-r²SCAN, HISS and r²SCAN an atom moves by over 0.6 Å, so one straight vibration describes the change only roughly.", "In r²SCAN the level lies outside the gap, so one of the two charges would give up its carrier to a band."]}, "run_times": ["HSE06 relaxation and search for lower electronic states in our DFT code, 3 runs (144 atoms): 25 to 47 s each on one H100.", "HSE06 in our DFT code: both charges' relaxations, the points of both curves, and the searches for lower electronic states (144 atoms): 354 s on one H100.", "HSE06 relaxation of the perfect supercell, and band edges in the primitive cell, in our DFT code (144 atoms): 16 s on one H200.", "HSE06 electron–phonon couplings with the band edges in our DFT code (144 atoms): 107 s on one H100.", "DD-r²SCAN in our DFT code: both charges' relaxations, the points of both curves, and the searches for lower electronic states (144 atoms): 426 s on one H100.", "DD-r²SCAN relaxation of the perfect supercell, and band edges in the primitive cell, in our DFT code (144 atoms): 24 s on one H200.", "HISS in our DFT code: both charges' relaxations, the points of both curves, and the searches for lower electronic states (144 atoms): 394 s on one H100.", "HISS relaxation of the perfect supercell, and band edges in the primitive cell, in our DFT code (144 atoms): 33 s on one H200.", "r²SCAN in our DFT code: both charges' relaxations, the points of both curves, and the searches for lower electronic states (144 atoms): 1,753 s on 32 vCPUs (AMD EPYC 9755).", "r²SCAN relaxation of the perfect supercell, and band edges in the primitive cell, in our DFT code (144 atoms): 12 s on 32 vCPUs (AMD EPYC)."]}